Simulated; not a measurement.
{"property": "core-level binding energies and their shifts (XPS)", "surface": "bare monoclinic HfO₂(-111)", "species": "Si2H6 (disilane), adsorbed whole. 1 of its Si is bonded to 1 O of the surface; 3 of its H are each bonded to 1 Hf of the surface.", "structure_from": "r²SCAN+rVV10 in our DFT code relaxed it, after a search with a learned potential. It's the lowest structure found in which the adsorbate stays whole, but the search also met a lower product of a reaction. In that functional it lies at -1.13 eV from the clean slab and the free adsorbate.", "series": ["Core levels after adsorption of Si2H6 on bare oxides, changing the oxide", "Core levels after adsorption of Si2H6 on monoclinic HfO₂(-111), changing how the surface is ended"], "slab": "The slab was cut from the bulk crystal, with 3 trilayers, of which the lowest is held. Its back is bare and relaxed. Here its cell has 72 O, 36 Hf, 2 Si and 6 H in all, on 1.31 nm², which makes 0.76 of the added species per nm².", "definition": "A binding energy is the energy that takes one electron out of that atom's core shell, with the other electrons relaxed and the nuclei held, as in the main line of an X-ray photoelectron spectrum (XPS). It counts from the clean face's vacuum level, with the substrate's own lines held where they are on the clean face, as spectra are aligned in practice. A measured spectrum counts from the sample's Fermi level, and so lies several eV lower, so it's the distances between the lines here, the substrate's included, that compare with one. A shift is this line less the other, so that a positive one is a higher binding energy. Its initial-state part is the change in the depth of the shell's Kohn–Sham level without a hole, and its final-state part is the rest, which is negative where the hole is better screened. Satellites, multiplets and vibrations are left out.", "method": "Plane-wave PAW DFT in VASP 6.6.1, in r²SCAN, HSE06 and PBEsol, all on that one structure, with a cutoff of 450 eV, real-space projectors, Gaussian smearing of 0.05 eV, the Γ point, and the Coulomb kernel cut off across the vacuum. The PAW files are O, Hf_sv_GW, Si_GW and H. Each energy is the difference of two self-consistent total energies, with and without the hole (ΔSCF). The hole is spherical and has no spin, and the rest of the core is frozen. The runs have no spin. The electron leaves the slab. Our own classical correction turns the thin slab, with a hole in every cell, into a thick solid with one hole. It treats the hole as a charge in a layered dielectric (after Komsa and Pasquarello, Phys. Rev. Lett. 110, 095505, 2013), whose permittivity is the slab's own answer to a field in r²SCAN. With a hole the bands' fillings are held, with few or no empty bands, so VASP's warnings of too few bands and of their order are expected. The energy is minimised until a step gains under 3 meV, or for at most 16 steps (twice, if those still gain over 30), in PBEsol from the ground state's orbitals, and then in each other functional from the last one's. That aims at the state which grows out of the ground state, though where the hole pulls an empty level down, electrons can drift into it. Charges are Bader's, from critic2, and count the hole's own. They're only a rough guide to a shift, since a hole makes its atom's basin swell, and the border between two atoms of one element moves easily. So a species' gain of Bader electrons overstates what the hole draws from the slab, most of all where its atom is bonded to the surface. A bond here is a distance within about 0.4 Å of the sum of two covalent radii.", "scale": "The calculation gives only differences, so each functional is made to match one measured line of each element, which no shift depends on: Si 2p3/2 at 107.1 eV in SiH4 gas (our estimate from the 107.3 eV that Ozaki et al., 2016 give for Si 2p, which we take for the doublet's centre); O 1s at 539.9 eV in H2O gas (as given by Ozaki et al., 2016); Hf 4f7/2 at 14.2 eV from the Fermi level in hafnium (as given by the X-Ray Data Booklet), with HSE06 made to match r²SCAN on HfCl4 gas instead. ", "known_errors": "Our lab check was on OH, water and small molecules on oxides, half of them on TiO₂. r²SCAN missed 14 measured shifts between two lines of one element in one sample by 0.30 eV on average, or 11% of their mean size (HSE06 by 0.31 eV and PBEsol by 0.29 eV), and by 1.1 at most, and had the right sign in 14 of the 14 of 0.2 eV or more. It missed 4 distances between lines of unlike elements by 0.34 eV on average, or 0.16% (HSE06 by 0.26 eV and PBEsol by 0.53 eV), and by 0.5 at most. That met our own marks. It had no case like this one, with such a species on this sort of substrate, so these values' errors may be larger. A transition metal's own line in a compound is less sure: r²SCAN missed 6 measured shifts of Ti, Cr, Fe and Co between gases by 0.45 eV on average, or 18% (HSE06 by 0.30 eV). The scale of Hf is set in a metallic crystal, and carries over to other materials less well. On such scales r²SCAN's binding energies of gases were off from measurements by -0.1 to +0.1 eV for Sn, -1.2 to -0.3 eV for Ti, -1.1 to -0.3 eV for Cr, +0.3 to +0.4 eV for Fe and +0.2 to +0.9 eV for Co (at most 0.3%), and no other element was tested. A distance between such a line and another element's has that error too, and shifts between like compounds should be surer. On the molecules by which we chose the PAW files, r²SCAN's shifts differed on average from those of all-electron PySCF, whose whole core relaxes, by 0.18 eV for Si (7%; 6 molecules; 0.11 eV in the final-state part alone), 0.03 eV for O (2%; 8 molecules; 0.05 eV in the final-state part alone) and 0.04 eV for Hf (2%; 3 molecules; 0.25 eV in the final-state part alone). In tests on a few insulators and semiconductors, a line moved by 0.03 eV on average and 0.16 at most with the holes twice as far apart, at the same coverage (21 holes, in PBEsol); by 0.03 eV on average and 0.10 at most with a thicker slab (9 holes, in PBEsol); by 0.01 eV on average and 0.08 at most with a finer k-mesh (15 holes, in PBEsol); by 0.03 eV on average and 0.13 at most with a cutoff of 600 eV and exact projectors (9 holes, in r²SCAN). Between our thin slabs of one compound, the distance of the substrate's own lines from each other varies by up to about 0.4 eV (0.7 in SrTiO₃). No shift of a surface species from a free molecule was checked against measurements, and such a one also has the error of the face's vacuum level. The lines are for this coverage, and include the field of the species in the other cells. In three PBEsol tests outside metals, a quarter of the coverage moved a line by 0.14 to 0.37 eV, or 14 to 27% of the species' change to the vacuum level. A line also depends on its structure: bonds 0.02 Å shorter moved one molecule's Hf 4f by 0.22 eV.", "substrate": {"about": "Its own lines are of a hole on one atom near the clean slab's middle, which is only 4 Å under its outermost atoms, moved by their initial-state shifts to the mean of that element's atoms there.", "binding_energy_eV": {"Hf 4f7/2": {"r²SCAN": 21.57, "HSE06": 21.54, "PBEsol": 21.24}, "O 1s": {"r²SCAN": 535.48, "HSE06": 535.48, "PBEsol": 535.65}}, "standard_deviation_of_those_atoms'_levels_in_r²SCAN_eV": {"Hf": 0.1, "O": 0.33}, "electronic_permittivity_in_the_slab's_middle_in_r²SCAN": 4.6, "change_of_the_vacuum_level_from_the_clean_face's_in_r²SCAN_eV": 0.2}, "lines": [{"line": "Si 2p3/2", "atom": "Si1", "which_is": "Si in Si2H6, bonded to 3 H and Si, and to O of the surface", "atoms_like_it_with_itself": 1, "bond_lengths_ang": {"H": [1.49, 1.58, 1.65], "Si": [2.4], "surface O": [1.72]}, "height_over_the_clean_face's_outermost_heavy_atom_ang": 1.1, "binding_energy_eV": {"r²SCAN": 105.81, "HSE06": 105.91, "PBEsol": 105.77}, "shifts": [{"from": "free Si2H6's Si bonded to 3 H and Si", "eV": {"r²SCAN": -0.77, "HSE06": -0.69, "PBEsol": -0.85}, "initial-state_part_in_r²SCAN_eV": 0.82, "final-state_part_in_r²SCAN_eV": -1.59}], "in_r²SCAN": {"bader_charge_without_and_with_the_hole_e": [2.48, 1.39], "species'_gain_of_bader_electrons_with_the_hole": 0.37, "correction_for_the_hole's_images_already_included_eV": 2.52}}, {"line": "Si 2p3/2", "atom": "Si2", "which_is": "Si in Si2H6, bonded to 3 H and Si", "atoms_like_it_with_itself": 1, "bond_lengths_ang": {"H": [1.49, 1.49, 1.52], "Si": [2.4]}, "height_over_the_clean_face's_outermost_heavy_atom_ang": 2.0, "binding_energy_eV": {"r²SCAN": 104.87, "HSE06": 104.93, "PBEsol": 104.9}, "shifts": [{"from": "free Si2H6's Si bonded to 3 H and Si", "eV": {"r²SCAN": -1.71, "HSE06": -1.67, "PBEsol": -1.72}, "initial-state_part_in_r²SCAN_eV": -0.2, "final-state_part_in_r²SCAN_eV": -1.51}], "in_r²SCAN": {"bader_charge_without_and_with_the_hole_e": [1.6, 0.92], "species'_gain_of_bader_electrons_with_the_hole": 0.22, "correction_for_the_hole's_images_already_included_eV": 2.62}}, {"line": "O 1s", "atom": "O3", "which_is": "surface O bonded to 2 Hf, and to Si of the species", "atoms_like_it_with_itself": 1, "bond_lengths_ang": {"Hf": [2.07, 2.19], "species Si": [1.72]}, "height_over_the_clean_face's_outermost_heavy_atom_ang": 0.0, "binding_energy_eV": {"r²SCAN": 535.4, "HSE06": 535.38, "PBEsol": 535.55}, "shifts": [{"from": "the substrate's own line", "eV": {"r²SCAN": -0.08, "HSE06": -0.11, "PBEsol": -0.1}, "initial-state_part_in_r²SCAN_eV": -0.49, "final-state_part_in_r²SCAN_eV": 0.41}], "in_r²SCAN": {"bader_charge_without_and_with_the_hole_e": [-1.45, -0.87], "correction_for_the_hole's_images_already_included_eV": 2.35}}, {"line": "Hf 4f7/2", "atom": "Hf4", "which_is": "surface Hf bonded to 6 O and H", "atoms_like_it_with_itself": 3, "bond_lengths_ang": {"O": [2.09, 2.1, 2.12, 2.13, 2.14, 2.15], "H": [2.17]}, "height_over_the_clean_face's_outermost_heavy_atom_ang": -1.4, "binding_energy_eV": {"r²SCAN": 21.57, "HSE06": 21.56, "PBEsol": 21.23}, "shifts": [{"from": "the substrate's own line", "eV": {"r²SCAN": 0.0, "HSE06": 0.02, "PBEsol": -0.01}, "initial-state_part_in_r²SCAN_eV": 0.03, "final-state_part_in_r²SCAN_eV": -0.03}], "in_r²SCAN": {"bader_charge_without_and_with_the_hole_e": [2.6, 2.7], "range_of_the_like_atoms'_initial-state_shifts_from_this_one_eV": [-0.11, 0.15], "correction_for_the_hole's_images_already_included_eV": 2.25}}], "agreement_of_the_functionals": {"shifts_whose_sign_they_agree_on": 2, "shifts_whose_sign_they_disagree_on": 0, "other_shifts_within_0.1_eV_of_zero_in_one_or_more": 2, "their_mean_span": "0.07 eV, or 11% of the shifts' mean size"}, "clean_face's_top_atoms'_binding_energies_in_r²SCAN_eV": ["O bonded to 2 Hf, 0.0 Å deep: 534.35", "Hf bonded to 6 O, 1.4 Å deep: 21.67", "O bonded to 3 Hf, 0.5 Å deep: 535.17", "Hf bonded to 7 O, 1.4 Å deep: 21.33", "O bonded to 4 Hf, 2.2 Å deep: 535.37", "O bonded to 3 Hf, 1.0 Å deep: 535.04", "O bonded to 3 Hf, 2.5 Å deep: 535.28"], "structure": {"about": "In Å, with z along the outward normal. The atoms with lines are numbered, and the rest of the species and the slab's nearest atoms follow.", "cell_ang": [[11.87, 0.0, 0.0], [-4.945, 11.033, 0.0], [0.0, 0.0, 22.0]], "atoms": ["Si1 0.00 0.00 0.00", "Si2 -0.55 2.17 0.85", "O3 -0.04 -1.28 -1.14", "Hf4 1.44 1.60 -2.52", "H 0.59 3.11 1.10", "H -1.43 2.98 -0.09", "H -1.40 2.13 2.07", "H 1.34 0.58 -0.61", "H -1.63 -0.19 -0.05", "H 0.42 -0.68 1.25", "Hf -1.89 -0.56 -2.07", "Hf 0.91 -2.30 -2.67", "O -0.56 1.05 -2.25", "O 1.87 -0.37 -3.11", "O 0.32 3.38 -2.23", "O 2.63 3.19 -3.28", "O 3.41 1.23 -1.78", "O 1.05 1.56 -4.63", "Hf -1.73 2.86 -2.26", "O -2.95 1.31 -1.66", "O -0.86 -1.46 -3.59", "O -2.32 4.97 -1.70", "O -0.33 -3.89 -2.18", "O 2.71 -2.36 -1.62", "O -2.96 -2.43 -1.68", "Hf 2.21 -0.26 -5.19", "Hf 3.91 -0.81 -2.32", "Hf 2.36 3.17 -5.41", "Hf 4.50 3.12 -2.07", "Hf 1.50 5.07 -2.57", "O 3.48 1.32 -5.35", "O 0.43 5.91 -1.14"]}, "run_times": ["the ground state of a slab in VASP, in PBEsol and then r²SCAN and then HSE06, with its answer to a field (116 atoms): 4,354 s on 16 vCPUs (AMD EPYC).", "a core hole of a slab in VASP, in PBEsol and then r²SCAN and then HSE06, 4 runs (116 atoms): 1,561 to 2,346 s each on 16 vCPUs (AMD EPYC, Intel Xeon)."]}